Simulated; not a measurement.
{"step": "MoF* → Mo* + F*", "covered_by": "F*, 6 in the cell, or 5.4 a nm²", "face": "Mo(321)", "about": "Part of a network of reactions for the thermal atomic layer deposition of Mo on itself. The slab was cut from the crystal at rev-vdW-DF2's lattice (a = 3.149 Å), and is 8.2 Å thick, with its lowest 45% of atoms held. It has narrow (110) terraces, between close-packed steps. In rev-vdW-DF2's tests of this slab with Cl, CO and an adatom, a finer k-mesh than the energies' moved an energy of adsorption by up to 0.02 eV (0.9%), a wider cell (where the site was the same) by 0.010 eV (0.5%), and more held layers by 0.007 eV (0.4%), where the percentages are of those energies' mean size.", "method": "Plane-wave PAW DFT in our DFT code. rev-vdW-DF2 made the structures and vibrations, from starts that learned potentials proposed, and r²SCAN+rVV10, optB88-vdW and RPBE are single points on those structures. optB88-vdW is close kin to rev-vdW-DF2, so their agreement shows little. RPBE has no dispersion, so it binds large fragments too weakly, to the slab and to each other. A star marks what is adsorbed. Energies are electronic, with no zero-point energy unless they say so. PET-MAD ran with D3 dispersion. The slab is Mo66, with its lowest 30 atoms held, in a cell of 1.11 nm² by 22.5 Å, with a dipole correction. Its k-mesh is 2×2 shifted for structures and 3×3 for energies, which are extrapolated from a Gaussian smearing of 0.2 eV. Each energy had a search for lower electronic states. rev-vdW-DF2's also tested for a magnet, and the other methods have spin only where it found one. In a bond or a structure the slab's atoms are marked (s) and the layer's (l), and z is from the slab's highest atom under the layer alone. Atoms count as bonded within 1.22 times the sum of their covalent radii plus 0.1 Å, and hollows of different stacking aren't told apart. Wavenumbers are with the slab held still, so by the reduced mass the stretch of a bond to one of its atoms is too low, by up to about half where that atom is much the lighter. The layer is held still too, so the stretch of a heavy atom's bond to one of its light atoms can be several times too low. The layer's copies are spectators, and whatever the equation names is added to them. Every structure has that same count, which stay whole on the slab but are arranged anew, and its energy is taken against the layer alone, as its own search arranged it, which needn't be the lowest way. What is added can squeeze the spectators into the rest of a small cell, which can cost more than on a wide face at this coverage. Only a metal atom that is added, bare or in a complex, may bond to spectators, and not if one of its ligands is their like. Any other bond to one counts as another species, and so as another step. Whether such a layer would form, or last at a process's temperature, isn't tested here. Each reactant and product is at its lowest found, in a cell of its own with the whole layer.", "the_layer_alone_in_rev-vdW-DF2": {"copies_by_their_bonds": {"F to 2 Mo": 6}}, "search": "The learned potential PET-MAD began 18 scans and 40 guesses with the bonds half made, tried tops in 64 further arrangements of the spectators, and refined the lowest. DFT tried 3 of its lowest paths, and a lower one may exist. Moves between sites, of the spectators too, are taken to be faster than the step.", "known_errors": ["Against 15 barriers of small molecules on Ru, Rh, Ir and NiAl, derived from measurements (three are those of functionals that match molecular beams, one of them RPBE), the mean absolute error was 0.41 eV (46% of the mean size) in rev-vdW-DF2, 0.50 (55%) in r²SCAN+rVV10, 0.35 (39%) in optB88-vdW and 0.16 (18%) in RPBE. On average rev-vdW-DF2 put the 7 from the gas 0.56 eV (77%) too low, the 5 splittings on the surface 0.29 eV (31%) too low and the 3 recombinations 0.28 eV (22%) too high. In rev-vdW-DF2, 29 differences between them of over 0.2 eV (0.87 on average) were 58% off, and 86% had the right sign. So rev-vdW-DF2 missed our pass mark (0.2 eV and 25%, with differences under 50% off and 85% right in sign). RPBE met it. Trends between faces are barely tested. No measured case had a halogen, a precursor or a large ligand, or was on Mo or a silicide.", "In all 26 whole reactions that were checked against tabulated enthalpies (of metal halides, carbonyls and RuO₄), all four methods put the way from the gaseous precursor to the film too far uphill, by a mean 1.6 to 1.9 eV a molecule (47% to 57% of the mean size). Their spread doesn't show this error, and how it's shared among the steps is unknown.", "That check is of clean faces. Among spectators only two values were checked, water's binding among O on Ru and CO's barrier to burning among O on Rh (with 0.44 of a layer, against the measured 0.5), and the mean absolute error was 0.18 eV (20% of the mean size) in rev-vdW-DF2, 0.33 (37%) in r²SCAN+rVV10, 0.18 (21%) in optB88-vdW and 0.27 (30%) in RPBE. These are too few for a pass.", "A lower arrangement may exist. A fragment that is no step's reactant has seldom had such a start.", "Of 161 random states and tops on covered faces, a search twice as long from another seed found one lower by over 0.1 eV for 29 (18%), by 1.12 eV at most, and only a higher one for 25. It found one for 1 of the 2 that had none.", "In 14 random cases with no spin in the narrower cells, VASP's r²SCAN+rVV10 gave the saddles' heights over their two ends within 0.008 eV of this program's on average (1.0% of their mean size), and 0.04 eV at worst."], "outcome": "The top is a saddle that was converged on DFT's forces, with a negative curvature along its mode. DFT relaxations from its two sides gave the structures before and after it. Those could stop at 0.05 eV/Å, so either may be a shelf and no true minimum.", "top_above_the_reactants_eV": {"covered": {"rev-vdW-DF2": 0.64, "r²SCAN+rVV10": 0.6, "optB88-vdW": 0.61, "RPBE": 0.86, "range": "0.26 eV, 38% of their mean size (0.04 eV without RPBE)"}, "clean": {"rev-vdW-DF2": 0.36, "r²SCAN+rVV10": 0.3, "optB88-vdW": 0.36, "RPBE": 0.44}}, "rise_of_the_top_from_the_clean_face_eV": {"rev-vdW-DF2": 0.97, "r²SCAN+rVV10": 1.06, "optB88-vdW": 0.92, "RPBE": 1.25, "range": "0.33 eV, 31% of their mean size (0.14 eV without RPBE)", "signs": "agree"}, "rates": {"about": "By transition-state theory, at kT/h over the highest in free energy of the top and the two sides, with no tunnelling, diffusion or count of equivalent paths. Where two fragments meet, a constant is per site, and is to be multiplied by both coverages. The adsorbate's atoms vibrate harmonically on a rigid slab, with imaginary modes and those under 50 cm⁻¹ raised to that, which understates the entropy of what is loosely bound. They leave out the layer's own vibrations and the entropy of its arrangements. The products apart have no energy here, so no rise to them is counted.", "°C": [200, 300, 400], "forward": {"rev-vdW-DF2_zero_point_change_to_the_top_eV": -0.02, "rev-vdW-DF2_prefactor_over_the_top_at_300_°C_per_s": "1.3e+12", "log10_rate_constant_per_s": {"rev-vdW-DF2": [5.5, 6.7, 7.5], "r²SCAN+rVV10": [5.9, 7.0, 7.8], "optB88-vdW": [5.7, 6.9, 7.7], "RPBE": [3.2, 4.7, 5.9], "range": [2.7, 2.3, 1.9], "range_without_RPBE": [0.4, 0.3, 0.3]}}}, "in_rev-vdW-DF2": {"apart": {"MoF*": "Mo to 6 Mo", "F*": "F to 3 Mo"}, "along_the_path": {"before": {"eV_against_the_top_on_the_structures_mesh": -0.38, "parting_Mo1–F2_Å": 2.06, "bonded": "Mo to 6 Mo; F to 1 Mo"}, "top": {"eV_against_the_top_on_the_structures_mesh": 0.0, "parting_Mo1–F2_Å": 2.68, "bonded": "Mo to 6 Mo; F to 2 Mo"}, "after": {"eV_against_the_top_on_the_structures_mesh": -0.02, "parting_Mo1–F2_Å": 3.17, "bonded": "Mo to 6 Mo; F to 2 Mo"}}, "at_the_top": {"bonds_to_the_slab_Å": {"Mo1–Mo(s)": [2.37, 2.45, 2.66, 2.89, 3.05, 3.21], "F2–Mo(s)": [2.18, 2.27]}, "bader_charge_e": -0.66, "bader_charges_e": {"Mo1": 0.08, "F2": -0.73}, "work_function_eV": {"the_layer_alone": 5.57, "with_it": 5.26}, "wavenumbers_cm-1": "70i 109 140 153 214 339", "to_the_nearest_spectators_Å": ["F2–F(l) 3.25", "Mo1–F(l) 3.38", "Mo1–F(l) 3.93"], "structure_Å": "Mo1 0.00 0.00 0.57; F2 2.66 -0.20 0.85; Mo(s) -1.00 0.40 -1.63; Mo(s) 1.00 -1.55 -1.65; Mo(s) 2.01 1.00 -0.86; Mo(s) 0.02 2.85 -0.89; Mo(s) -2.97 -0.31 -0.06; Mo(s) -0.93 -2.11 0.02; Mo(s) 3.97 -0.94 -0.84; F(l) 4.18 2.59 1.54; F(l) 0.00 -3.24 1.54; F(l) -3.74 0.73 1.53"}}, "notes": ["Mo* is bonded to a spectator, which the reactant and the top weren't allowed to be. So the two sides aren't alike, and no energy or rate is taken from the products."], "run_times": ["a search for a fragment's layers with the learned potential PET-MAD (92 atoms): 2,393 s on 16 vCPUs (AMD EPYC).", "anneals by molecular dynamics, and relaxations with a learned potential, and not DFT (72 atoms): 98 s on one shared H100.", "relaxations with a learned potential, and not DFT (72 atoms): 1 s on one shared H100.", "rev-vdW-DF2 relaxation of a slab in our DFT code, 4 runs (72 atoms): 80 to 101 s each on 16 vCPUs (AMD EPYC).", "rev-vdW-DF2 single point on a slab in our DFT code, with a search for lower electronic states, 4 runs (72 to 74 atoms): 23 to 425 s each on 16 vCPUs (AMD EPYC).", "a search for a fragment's poses with the learned potential PET-MAD (68 atoms): 213 s on 16 vCPUs (Intel Xeon).", "a search for a step's saddles with the learned potential PET-MAD, 2 runs (68 to 74 atoms): 462 to 1,273 s each on 16 vCPUs (AMD EPYC, Intel Xeon).", "a search for a fragment's poses among spectators with the learned potential PET-MAD (74 atoms): 325 s on 16 vCPUs (Intel Xeon).", "rev-vdW-DF2 search for a saddle and its ends in our DFT code, with the learned potential PET-MAD choosing the steps (74 atoms): 1,091 s on 16 vCPUs (Intel Xeon).", "r²SCAN+rVV10 single point on a slab in our DFT code, with a search for lower electronic states, 2 runs (72 to 74 atoms): 137 to 330 s each on 16 vCPUs (AMD EPYC, Intel Xeon).", "optB88-vdW single point on a slab in our DFT code, with a search for lower electronic states, 2 runs (72 to 74 atoms): 50 to 60 s each on 16 vCPUs (AMD EPYC).", "RPBE single point on a slab in our DFT code, with a search for lower electronic states, 2 runs (72 to 74 atoms): 28 to 128 s each on 16 vCPUs (AMD EPYC, Intel Xeon).", "rev-vdW-DF2 force constants of an adsorbate by finite differences in our DFT code (74 atoms): 871 s on 16 vCPUs (Intel Xeon)."]}